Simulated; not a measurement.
{"property": "binding of a point defect to a dislocation", "host": "InP", "host_structure": "zinc-blende", "dislocation": "90° Shockley partial", "burgers_vector": "1/6⟨112⟩, 2.41 Å long", "line": "⟨110⟩", "glide_plane": "{111}", "core": "P core", "form": "glide set, with the double-period reconstruction", "defect": "As in place of In", "series": ["Substitutes for In, and its vacancy, at the 90° Shockley partial (P core; double period) in InP, by defect", "As in place of In at the dislocations of InP, by dislocation"], "definition": "The defect's energy in the perfect crystal less that at its best place found at the core, each over the same cell without it, so that a positive value means attraction. The defect is defined by the atoms added and removed, and may take any shape. The main value has the Fermi level at the middle of each method's own gap, and on each side the charge that HSE06 makes stable there, among those found. The cores' own bands keep their filling.", "cell": "A periodic cell of 576 atoms, 16.7 Å long along the line, has two straight dislocations of opposite sign, joined by a ribbon of intrinsic stacking fault. Each lies 20 Å from the nearest other, and the cell was strained to cancel its mean stress, except along the line. The two cores are chemically unlike, and can carry opposite charges, which shifts each one's electrostatic potential. One dislocation takes the defect.", "method": "Plane-wave PAW DFT in our DFT code, at 0 K, with no vibrations or spin–orbit coupling. Every run has a cutoff of 330 eV (the middle of its fade, and below the program's default for many elements) and Gaussian smearing of 0.01 eV. r²SCAN relaxed the structures, at its own lattice. The values in HSE06 and a dielectric-dependent r²SCAN hybrid (10.3% exact exchange, which is 1/ε∞ in r²SCAN) are single points on those. Each supercell's energy follows our DFT code's search for lower electronic states, magnetic ones included. The reference is a perfect supercell of 576 atoms with the same length along the line. Forces are under 0.02 eV/Å, at the k-point (¼, ¼, ¼). Charged cells have Kumagai and Oba's correction, with r²SCAN's static permittivity (a mean of 12.7), and the two cells are aligned by the potential at the atoms farthest from the cores. A charge counts only where our own test finds its carriers bound to the defect, and not spread through the cell or along a core. A carrier that only a hybrid's own relaxation would trap is missed.", "search": "At the core the learned potential PET-MAD made 65 relaxations, from unlike sites and from random leaps. At each charge of the main search another learned potential relaxed 45 starts. DFT relaxed 27 structures: the lowest of those and some sites picked for their strain or bonding, and at other charges its own lowest and some with a bond opened, and some for their likeness to the crystal's best. The perfect crystal was searched likewise, with 13 in DFT.", "known_errors": "This kind of calculation missed its small check against measurements. In Si, r²SCAN binds neutral O 44% and neutral B 90% more strongly than measured, and neutral Au 53% more weakly, though measurements average over sites. A weaker check of sites, mostly against images of nitride alloys, passed with 9 of 10: in eight cases in GaN, AlN and diamond (four from one experiment) r²SCAN puts the solute on the observed side of the core, as its size alone would, and in GaN it picks the dislocation that gathers more Al, but not the one that gathers more Mg. Binding energies in other hosts, and the charge levels, are unchecked. In 15 repeats, a cell with 1.8 times the atoms changed r²SCAN's binding by 0.025 eV (3%) on average, and by up to 0.08 eV (20%) for a charged dopant in GaAs. In 5, a longer line changed it by 0.016 eV (1%) on average. In 29 random cases, two searches from different seeds, one twice as wide and neither with exchanges of atoms, gave main values within 0.05 eV in 25. For a vacancy and an interstitial in SiC they differed by 0.6 and 0.7 eV (19 and 66%). In 6 cases the energy at some charge differed by over 0.1 eV, so the other charges and the levels are less sure. On 67 bindings in 14 semiconductors, r²SCAN in VASP differed by 0.024 eV (2%) on average, and at most by 0.18 eV (43%), for Cu in InP. That leaves out five in which VASP ended in another spin state, and those in which it gave no value. In 58 tests of r²SCAN, PBEsol and RPBE on small cells, these settings gave forces within 0.5% of those at 600 eV with the default cores.", "charge": {"at_the_core": 0, "in_the_perfect_crystal": 1}, "binding_energy_eV": {"r²SCAN": 1.04, "HSE06": 0.99, "dielectric-dependent r²SCAN hybrid": 1.05}, "by_charge": {"+2": {"r²SCAN at the core": "4 P at 2.33–2.37 Å, 0.0 μB, but not stable while the clean core is neutral, so the core itself may hold these carriers", "r²SCAN in the perfect crystal": "4 P at 2.38 Å, 0.0 μB"}, "+1": {"r²SCAN at the core": "4 P at 2.38–2.52 Å, 1.0 μB, and metastable, as freeing carriers to a band gains 0.42 eV", "r²SCAN in the perfect crystal": "4 P at 2.47–2.48 Å, 1.0 μB"}, "0": {"r²SCAN at the core": "4 P at 2.36–2.75 Å, 0.0 μB", "r²SCAN in the perfect crystal": "4 P at 2.55 Å, 0.0 μB", "binding_eV": {"r²SCAN": 1.16, "HSE06": 1.23}}, "−1": {"r²SCAN at the core": "4 P at 2.36–2.73 Å, 1.0 μB, and metastable, as freeing carriers to a band gains 0.19 eV", "r²SCAN in the perfect crystal": "3 P at 2.47–2.48 Å, 1.0 μB, and metastable, as freeing carriers to a band gains 0.71 eV"}, "−2": {"r²SCAN at the core": "3 P at 2.30–2.45 Å, 0.0 μB", "r²SCAN in the perfect crystal": "leaves electrons in a band"}}, "charge_levels": {"about": "Transitions between the charges that count, in eV above the perfect crystal's valence edge, so with no shallow, hydrogen-like ones. HSE06 has only the charges that r²SCAN makes stable, or nearly so, in or near its gap, at the core or in the crystal. The core's are given only within the window in which the clean core stays neutral, as judged by the clean array's bands and by opening a bond to trap two carriers. Here it's narrowed by a deeper trap, which separate runs found by relaxing a guest's charged form without the guest.", "r²SCAN": {"crystal's_gap": 1.03, "in_the_perfect_crystal": {"+2/+1": 0.32, "+1/0": 0.64}, "window": [0.49, 0.97], "at_the_core": {"0/−2": 0.82}, "binding_eV_with_the_Fermi_level_at_the_window's_ends": [1.01, 1.47]}, "HSE06": {"crystal's_gap": 1.36, "in_the_perfect_crystal": {"+2/+1": 0.63, "+1/0": 0.91}, "window": [0.55, 1.23], "at_the_core": {"0/−2": 1.07}, "binding_eV_with_the_Fermi_level_at_the_window's_ends": [0.79, 1.54]}}, "by_place": {"about": "r²SCAN's binding at each unlike place that it relaxed, with the charge 0 there and in the perfect crystal. It leaves out 1 where the defect didn't hold that charge or the other dislocation changed, which may be lower.", "columns": ["x from the core's middle (Å)", "y", "the clean site's volume (% over the crystal's)", "nearest atoms", "binding (eV)"], "rows": [[0.1, -2.5, -0.1, "4 P at 2.36–2.75 Å", 1.16], [-0.1, -2.5, -0.4, "4 P at 2.39–2.87 Å", 1.01], [4.3, 0.9, 6.3, "3 P at 2.36–2.45 Å", 0.98], [-0.3, 0.8, 4.4, "3 P at 2.38–2.45 Å", 0.87], [-2.3, -6.1, -3.4, "4 P at 2.43–2.61 Å", 0.07], [-11.9, -9.3, 0.0, "4 P at 2.52–2.58 Å", 0.02, "between the dislocations"], [-3.0, -5.6, -3.4, "3 P at 2.33–2.35 Å", -0.25]]}, "structures_in_r²SCAN": {"about": "Of the main states. Atoms are given in Å from the guest, with z along the line, and at the core y normal to {111}. The crystal's nearest neighbours are 2.56 Å apart. A Löwdin charge depends on its basis, and suits only a comparison of the two places.", "clean_core": {"period_ang": 8.35, "in_8.35_ang_of_line": {"rings_of_3_4_5_or_7_atoms": {"5": 4, "7": 8}, "atoms_without_their_four_usual_neighbours": {"P bonded to 3 In and 1 P": 4}}, "shortest_and_longest_bonds_ang": {"In–P": [2.49, 2.71], "P–P": [2.24, 2.24]}, "least_and_greatest_bond_angle_deg": [92, 133]}, "at_the_core": {"ang_from_the_core's_middle": 2.5, "side": "the extra half-plane's (compressed)", "clean_site's_Voronoi_volume_percent_over_the_crystal's": -0.1, "clean_site's_neighbours": {"P": 4}, "nearest_atoms": "4 P at 2.36–2.75 Å", "ang_off_its_site": 0.33, "host_atoms_that_moved_over_0.3_bonds": 0, "moment_added_to_the_cell_muB": 0.0, "atoms": ["As 0.00 0.00 0.00", "P -2.17 -0.94 -0.07", "P 0.95 -0.97 1.97", "P 1.06 -1.23 -1.90", "P -1.04 2.32 1.05", "In -0.77 3.36 -1.46", "In 3.31 -0.04 1.94", "In 0.08 -0.14 -3.96", "In -3.47 -0.05 1.97", "In 3.36 -0.21 -2.18", "In -3.40 -0.02 -2.14", "P 0.77 2.34 -3.30", "In 1.09 -3.54 2.00", "In -2.36 -3.52 -0.10", "In 0.04 -0.04 4.26", "P 2.93 2.51 1.87", "P -3.09 2.47 1.80", "In 0.64 3.49 2.56", "P 2.85 2.31 -2.50", "In 1.15 -3.72 -2.15", "P -3.07 2.52 -2.21"]}, "in_the_perfect_crystal": {"nearest_atoms": "4 P at 2.47–2.48 Å", "ang_off_its_site": 0.0, "host_atoms_that_moved_over_0.3_bonds": 0, "Lowdin_charge_e": 0.35, "moment_added_to_the_cell_muB": 1.0, "guest's_Hirshfeld_moment_muB": 0.09, "charge_correction_eV": 0.06, "atoms": ["As 0.00 0.00 0.00", "P 0.00 2.47 0.00", "P -2.33 -0.82 0.00", "P 1.17 -0.82 -2.03", "P 1.17 -0.82 2.03", "In -2.38 -3.42 0.00", "In 1.19 -3.42 -2.06", "In 1.19 -3.42 2.07", "In -1.22 3.39 -2.11", "In -1.22 3.39 2.11", "In 3.63 0.02 -2.07", "In 2.44 3.39 0.00", "In -3.60 0.02 2.11", "In -3.60 0.02 -2.11", "In 3.63 0.02 2.07", "In -0.03 0.02 -4.18", "In -0.03 0.02 4.18"]}}, "run_times": ["r²SCAN relaxation of the host alone in the dipole's cell, with a search for lower electronic states, in our DFT code (576 atoms): 53 s on one H100.", "a search of a defect's sites and shapes, with the learned potential PET-MAD, 2 runs (576 atoms): 232 to 249 s each on 16 vCPUs (AMD EPYC).", "r²SCAN relaxation of the defect in the dipole's cell, with a search for lower electronic states, in our DFT code, 27 runs (576 atoms): 58 to 559 s each on one H100.", "relaxations with a learned potential, and not DFT, 10 runs (576 atoms): 3 to 7 s each on one shared H100.", "r²SCAN relaxation of the host after the guest has left, in the dipole's cell, with a search for lower electronic states, in our DFT code, 2 runs (576 atoms): 71 to 365 s each on one H100.", "HSE06 single point of the defect in the dipole's cell, with a search for lower electronic states, in our DFT code, 4 runs (576 atoms): 139 to 141 s each on one H100.", "HSE06 single point of the host alone in the dipole's cell, with a search for lower electronic states, in our DFT code (576 atoms): 114 s on one H100.", "r²SCAN relaxation of carriers that the clean core traps, in the dipole's cell, with a search for lower electronic states, in our DFT code (576 atoms): 789 s on one H100.", "r²SCAN relaxation of carriers that the clean core traps, in the dipole's cell, with a search for lower electronic states, in our DFT code (576 atoms): 63 s on one H200.", "HSE06 single point of carriers that the clean core traps, in the dipole's cell, with a search for lower electronic states, in our DFT code (576 atoms): 121 s on one H100.", "dielectric-dependent r²SCAN hybrid single point of the defect in the dipole's cell, with a search for lower electronic states, in our DFT code (576 atoms): 163 s on one H100.", "dielectric-dependent r²SCAN hybrid single point of the host alone in the dipole's cell, with a search for lower electronic states, in our DFT code (576 atoms): 139 s on one H200.", "r²SCAN relaxation of the host alone in the perfect supercell, with a search for lower electronic states, in our DFT code (576 atoms): 46 s on one H100.", "r²SCAN relaxation of the defect in the perfect supercell, with a search for lower electronic states, in our DFT code, 13 runs (576 atoms): 53 to 323 s each on one H100.", "HSE06 single point of the defect in the perfect supercell, with a search for lower electronic states, in our DFT code, 3 runs (576 atoms): 137 to 148 s each on one H100.", "HSE06 single point of the host alone in the perfect supercell, with a search for lower electronic states, in our DFT code (576 atoms): 111 s on one H200.", "dielectric-dependent r²SCAN hybrid single point of the defect in the perfect supercell, with a search for lower electronic states, in our DFT code (576 atoms): 182 s on one H100.", "dielectric-dependent r²SCAN hybrid single point of the host alone in the perfect supercell, with a search for lower electronic states, in our DFT code (576 atoms): 148 s on one H200."]}